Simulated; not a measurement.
{"formula": "Li2TeO4", "space_group": "P4_122", "property": "dielectric response", "method": {"name": "r²SCAN perturbation theory, at 0 K", "program": "dft", "known_error": "In our tests against measurements, in r²SCAN, electronic permittivities of main-group and closed-shell compounds were typically 4% too high (65 crystals), and static ones under 20 were 4% off (85, mostly measured at room temperature)."}, "notes": ["The indices and the reflectance, at normal incidence, hold well below the gap and above the vibrations, and the polarisability is by Clausius and Mossotti's relation. A single permittivity is a mean over directions, and the single index and the reflectance follow from the mean electronic permittivity. The principal indices are listed lowest first, and the birefringence is their spread.", "Tensors have x along a and y in the plane of a and b, and a Born tensor is that of the atom at its site's listed position, with a row for each direction of the field. An element's sites are numbered in the structure's order.", "The listed frequencies are harmonic, at Γ and transverse, with each degenerate set given once. Stability away from Γ wasn't calculated.", "The static permittivity is for a cell that keeps its shape, so it leaves out any part from a piezoelectric strain.", "The values leave out spin–orbit coupling.", "The remaining notes are on the crystal's structure and ground state.", "The gap in r²SCAN is typically 20 to 30% too narrow, by our tests."], "values": {"static_permittivity": 8.64, "electronic_permittivity": 3.16, "ionic_permittivity": 5.49, "refractive_index": 1.78, "principal_refractive_indices": [1.766, 1.766, 1.798], "birefringence": 0.031, "reflectance_below_the_gap": 0.078, "electronic_polarisability_Å3_per_formula_unit": 7.55, "static_permittivity_tensor": [[7.29, 0, 0], [0, 7.29, 0], [0, 0, 11.4]], "electronic_permittivity_tensor": [[3.12, 0, 0], [0, 3.12, 0], [0, 0, 3.23]], "born_charges_e": [{"site": "Li1", "mean": 1.04, "tensor": [[1.36, 0, -0.35], [0, 0.75, 0], [-0.17, 0, 1.02]]}, {"site": "Li2", "mean": 1.19, "tensor": [[1.21, -0.06, 0.18], [-0.06, 1.21, -0.18], [-0.04, 0.04, 1.14]]}, {"site": "Te", "mean": 4.41, "tensor": [[4.25, 0, 0.86], [0, 4.2, 0], [1.23, 0, 4.77]]}, {"site": "O1", "mean": -1.58, "tensor": [[-1.74, -0.32, -0.07], [-0.22, -1.62, -0.02], [-0.18, 0.03, -1.38]]}, {"site": "O2", "mean": -1.74, "tensor": [[-1.55, 0.4, -0.3], [0.35, -1.58, 0.21], [-0.51, 0.41, -2.08]]}], "infrared_active_frequencies_cm-1": [96, 123, 176, 185, 204, 239, 241, 255, 267, 276, 299, 305, 336, 347, 363, 397, 420, 441, 454, 466, 494, 511, 520, 524, 564, 583, 637, 666, 751, 752, 772], "permittivity_that_each_adds": [0.2, 0.01, 0.02, 0.09, 0.0, 0.56, 0.19, 0.77, 0.11, 0.04, 0.5, 0.08, 0.18, 0.2, 0.0, 0.73, 0.32, 0.31, 0.01, 0.04, 0.2, 0.09, 0.0, 0.37, 0.0, 0.22, 0.0, 0.04, 0.0, 0.18, 0.03], "other_optical_frequencies_cm-1": [105, 117, 165, 204, 220, 246, 259, 259, 284, 309, 310, 331, 364, 369, 371, 412, 445, 454, 483, 490, 521, 545, 558, 566, 611, 645, 661, 749, 754, 787], "highest_polar_longitudinal_frequency_cm-1": 820}, "structure": {"cell": {"a": 6.036, "c": 8.305}, "sites": [["Li", "4a", 0, 0.2076, 0], ["Li", "4c", 0.2455, 0.2455, 0.375], ["Te", "4b", 0.5, 0.2299, 0], ["O", "8d", 0.0309, 0.2683, 0.7446], ["O", "8d", 0.2751, 0.4808, 0.9841]], "relaxed_in": "r²SCAN", "starting_structure": "a calculated one from the Materials Project"}, "ground_state": {"method": "r²SCAN", "program": "dft", "energy_above_hull_meV_per_atom": 0, "magnetic_order": "none"}, "notes_on_the_results": {"notes": ["Of the 5.49 that the ions add to the mean permittivity, 0.77 comes from the vibration at 255 cm⁻¹ (kinetic energy 62% O, 21% Li and 17% Te), 0.73 from that at 397 cm⁻¹ (65% Li and 33% O) and 0.56 from that at 239 cm⁻¹ (86% Li and 10% Te). The lowest vibration that adds 0.1 or more is at 96 cm⁻¹ (63% Te, 26% O and 11% Li), and adds 0.20. The polar vibrations' mean frequency, weighted by what each adds and taken over inverse squares, is 272 cm⁻¹.", "The lowest optical vibration's kinetic energy is 63% Te, 26% O and 11% Li, and the highest one's 91% O."]}, "run_times": {"this_property": ["r²SCAN DFPT Γ-point phonons, permittivity and Born charges with their ground state (28 atoms, 36 k-points, further k-points of its own for the field's response): 6 s on one H100 GPU."]}}